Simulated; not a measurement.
{"formula": "Sr3YbRhO6", "space_group": "R-3c", "property": "Bader charges", "method": {"name": "r²SCAN, with Bader's analysis of the density", "program": "our DFT code", "known_error": "In our tests on over 100 crystals, our DFT code's and VASP's mean charges of an element differed by 0.01 e in the median, and by about 0.3 e at most, in perchlorates, where our DFT code's match a calculation with all the electrons."}, "notes": ["A Bader charge is not an oxidation state: in a salt it's usually smaller, and in an alloy it also counts how the atoms share the space.", "Our own script averages the atoms' charges, and gives any maximum of the density on a bond between two like atoms of a non-metal or metalloid to those atoms.", "The values leave out spin–orbit coupling.", "The remaining notes are on the crystal's structure and ground state.", "r²SCAN binds trivalent Yb too weakly, by about 0.6 eV for each Yb atom beyond its usual error, and divalent YbCl₂ by 0.4, in our tests against measurement. It also puts Yb's filled 4f levels too high, which narrows the gap of a compound of divalent Yb or closes it.", "Beside the open 4f shell of trivalent Ce, Eu or Yb, the gap in r²SCAN usually opens at the 4f levels, and was 4 to 8 times too narrow in our tests on five oxides.", "r²SCAN can choose the wrong magnetic order, or give one to a crystal that really has none."], "caution": "Some of these results are doubtful; see the notes after them.", "values": {"mean_charges_e": null}, "structure": {"cell": {"a": 9.757, "c": 11.245}, "sites": [["Sr", "18e", 0.3692, 0, 0.25], ["Yb", "6a", 0, 0, 0.25], ["Rh", "6b", 0, 0, 0], ["O", "36f", 0.0228, 0.1781, 0.387]], "relaxed_in": "r²SCAN", "starting_structure": "a calculated one from the Materials Project"}, "ground_state": {"method": "r²SCAN", "program": "our DFT code", "energy_above_hull_meV_per_atom": 0, "magnetic_order": "antiferromagnetic"}, "notes_on_the_results": {"notes": ["A run for this analysis departs from the ground state's: the energy differs by over 25 meV per atom. So one of the two isn't converged, or they are in different states. For that reason its figures, which follow, don't count as the crystal's values.", "Bader charges, in e, as each element's mean: Sr +1.58, Yb +1.96, Rh +1.21 and O −1.32.", "The atoms' regions have mean volumes, in Å³, of: Sr 16.1, Yb 13.0, Rh 11.4 and O 13.6."]}, "run_times": {"this_property": ["Our DFT code, r²SCAN single point with Bader charges (22 atoms, 128 k-points, spin-polarised): 2.6 min on 16 vCPUs (AMD EPYC)."]}}